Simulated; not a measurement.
{"step": "SiH2F2* → SiHF2* + H*", "face": "CoSi(100)", "about": "Part of a network of reactions for the thermal atomic layer deposition of CoSi on itself. The slab was cut from the crystal at rev-vdW-DF2's lattice (a = 4.419 Å), and is 7.5 Å thick, with its lowest 50% of atoms held and Co and Si outermost. In rev-vdW-DF2 it had the lowest surface energy, by only 1 to 3%, of 29 endings of 6 low-index faces that aren't polar, each in its smallest cell, at chemical potentials midway between those of the film's equilibria with its two neighbouring solids. In rev-vdW-DF2's tests of this slab with Cl, CO and an adatom, a finer k-mesh than the energies' moved an energy of adsorption by up to 0.008 eV (0.5%), a wider cell (where the site was the same) by 0.005 eV (0.3%), and more held layers by 0.01 eV (0.7%), where the percentages are of those energies' mean size. The clean slab has no moment in rev-vdW-DF2, but r²SCAN+rVV10 has a magnetic state that is 20 meV an atom lower, which isn't used.", "method": "Plane-wave PAW DFT in our DFT code. rev-vdW-DF2 made the structures and vibrations, from starts that learned potentials proposed, and r²SCAN+rVV10, optB88-vdW and RPBE are single points on those structures. optB88-vdW is close kin to rev-vdW-DF2, so their agreement shows little, and RPBE has no dispersion, so it binds large fragments too weakly. A star marks what is adsorbed. Each fragment is alone in its cell on a clean face, where a film that grows is crowded and rough. Energies are electronic, with no zero-point energy unless they say so. The slab is Co48Si48, with its lowest 48 atoms held, in a cell of 1.17 nm² by 25 Å, with a dipole correction. Its k-mesh is 2×2 shifted for structures and 3×3 for energies, which are extrapolated from a Gaussian smearing of 0.2 eV. Each energy had a search for lower electronic states. rev-vdW-DF2's also tested for a magnet, and the other methods have spin only where it found one. Wavenumbers are with the slab held still, so by the reduced mass the stretch of a bond to one of its atoms is too low, by up to about half where that atom is much the lighter. Reactants and products are each at their lowest found, and apart, from runs that aren't among those timed here. For a metal complex that any cycle doses, a whole silane, H2, O2, O3 and N2O, that is only among the forms in which it lands from the gas. Free molecules and solids were relaxed in rev-vdW-DF2 too, in cells and meshes of their own, and each method has one cutoff for them and the slab. Atoms count as bonded within 1.22 times the sum of their covalent radii plus 0.1 Å, and hollows of different stacking aren't told apart.", "search": "The learned potential PET-MAD began 18 scans and 40 guesses with the bonds half made, and refined the lowest, which it also tried at 24 other places. Another learned potential climbed from 32 copies of the lowest tops. DFT tried 4 of the lowest paths, and a lower one may exist. Moves between sites and conformers are taken to be faster than the step. One calculator jumped between all these structures, which is the likely cause of any warning on its trajectory's energy.", "known_errors": ["Against 15 barriers of small molecules on Ru, Rh, Ir and NiAl, derived from measurements (three are those of functionals that match molecular beams, one of them RPBE), the mean absolute error was 0.41 eV (46% of the mean size) in rev-vdW-DF2, 0.50 (55%) in r²SCAN+rVV10, 0.35 (39%) in optB88-vdW and 0.16 (18%) in RPBE. On average rev-vdW-DF2 put the 7 from the gas 0.56 eV (77%) too low, the 5 splittings on the surface 0.29 eV (31%) too low and the 3 recombinations 0.28 eV (22%) too high. In rev-vdW-DF2, 29 differences between them of over 0.2 eV (0.87 on average) were 58% off, and 86% had the right sign. So rev-vdW-DF2 missed our pass mark (0.2 eV and 25%, with differences under 50% off and 85% right in sign). RPBE met it. Trends between faces are barely tested. No measured case had a halogen, a precursor or a large ligand, or was on Mo or a silicide.", "A random 162 steps were searched again on PET-MAD alone, about three times as hard and from another seed. In rev-vdW-DF2 its top was over 0.1 eV lower (about 14% of a typical barrier) in 24, and that much higher in 11. Only 10 of the lower ones were converged saddles that lead to the products, and those were at most 0.5 eV lower.", "As a test of the program alone, VASP made r²SCAN+rVV10 single points on the same structures for 1099 steps of smaller fragments without spin. Its barriers differed from our DFT code's by a mean 0.004 eV (0.6% of their mean size), and by at most 0.03."], "outcome": "The top is a saddle that was converged on DFT's forces, with a negative curvature along its mode. DFT relaxations from its two sides gave the structures before and after it. Those could stop at 0.05 eV/Å, so either may be a shelf and no true minimum.", "top_above_the_reactants_eV": {"rev-vdW-DF2": 0.25, "r²SCAN+rVV10": 0.25, "optB88-vdW": 0.35, "RPBE": 0.38, "range": "0.13 eV, 42% of their mean size (0.10 eV without RPBE)"}, "top_above_the_free_molecule_eV": {"rev-vdW-DF2": -0.96, "r²SCAN+rVV10": -1.2, "optB88-vdW": -0.81, "RPBE": -0.28, "range": "0.92 eV, 113% of their mean size (0.39 eV without RPBE)", "signs": "agree"}, "reaction_energy_eV": {"rev-vdW-DF2": -0.2, "r²SCAN+rVV10": -0.34, "optB88-vdW": -0.07, "RPBE": -0.04, "range": "0.30 eV, 185% of their mean size (0.27 eV without RPBE)", "signs": "agree"}, "rates": {"about": "By transition-state theory, at kT/h over the highest in free energy of the top and the two sides, with no tunnelling, diffusion or count of equivalent paths. Where two fragments meet, a constant is per site, and is to be multiplied by both coverages. The adsorbate's atoms vibrate harmonically on a rigid slab, with imaginary modes and those under 50 cm⁻¹ raised to that, which understates the entropy of what is loosely bound.", "°C": [200, 300, 400], "forward": {"rev-vdW-DF2_zero_point_change_to_the_top_eV": -0.11, "rev-vdW-DF2_prefactor_over_the_top_at_300_°C_per_s": "4.3e+12", "log10_rate_constant_per_s": {"rev-vdW-DF2": [11.1, 11.4, 11.7], "r²SCAN+rVV10": [11.1, 11.5, 11.7], "optB88-vdW": [10.1, 10.6, 10.9], "RPBE": [9.7, 10.3, 10.7], "range": [1.4, 1.2, 1.0], "range_without_RPBE": [1.0, 0.9, 0.8]}}, "backward": {"rev-vdW-DF2_zero_point_change_to_the_top_eV": -0.07, "rev-vdW-DF2_prefactor_over_the_top_at_300_°C_per_s": "2.6e+13", "log10_rate_constant_per_s": {"rev-vdW-DF2": [9.3, 10.1, 10.6], "r²SCAN+rVV10": [7.8, 8.8, 9.6], "optB88-vdW": [9.6, 10.3, 10.8], "RPBE": [9.6, 10.3, 10.8], "range": [1.8, 1.5, 1.2], "range_without_RPBE": [1.8, 1.5, 1.2]}}, "from_the_gas": {"about": "Of an ideal gas that is trapped at every collision, and then either leaves or takes this step, on 15 sites a nm².", "collisions_per_site_and_s_at_10_Pa": [9800.0, 8900.0, 8200.0], "log10_chance_per_collision": {"rev-vdW-DF2": [0.0, 0.0, 0.0], "r²SCAN+rVV10": [0.0, 0.0, 0.0], "optB88-vdW": [0.0, 0.0, 0.0], "RPBE": [-0.3, -0.6, -0.9], "range": [0.3, 0.6, 0.9], "range_without_RPBE": [0.0, 0.0, 0.0]}}}, "in_rev-vdW-DF2": {"apart": {"SiH2F2*": "Si to 1 Co; H to 1 Co", "SiHF2*": "Si to 2 Co and 2 Si; H to 1 Co", "H*": "H to 1 Co and 1 Si"}, "along_the_path": {"before": {"eV_against_the_top_on_the_structures_mesh": -0.13, "parting_Si2–H4_Å": 1.71, "bonded": "Si to 1 Co and 1 Si; H to 1 Co (×2)"}, "top": {"eV_against_the_top_on_the_structures_mesh": 0.0, "parting_Si2–H4_Å": 2.22, "bonded": "Si to 1 Co and 1 Si; H to 1 Co (×2)"}, "after": {"eV_against_the_top_on_the_structures_mesh": -0.02, "parting_Si2–H4_Å": 2.63, "bonded": "Si to 1 Co and 1 Si; H to 1 Co; H to 1 Co and 1 Si"}}, "at_the_top": {"bonds_to_the_slab_Å": {"Si2–Co(s)": [2.15], "Si2–Si(s)": [2.61], "H3–Co(s)": [1.56], "H4–Co(s)": [1.6]}, "own_bonds_Å": {"F1–Si2": 1.6, "Si2–H3": 1.8, "Si2–F5": 1.6}, "bader_charge_e": -0.26, "bader_charges_e": {"F1": -0.86, "Si2": 2.11, "H3": -0.31, "H4": -0.34, "F5": -0.85}, "work_function_eV": {"clean": 4.79, "with_it": 5.09}, "d_band_centre_of_the_bonded_atoms_when_clean_eV": -1.05, "largest_move_of_a_slab_atom_Å": 0.18, "wavenumbers_cm-1": "300i 50 80 114 179 200 260 364 476 490 767 834 872 1468 1730", "structure_Å": "F1 0.00 0.00 2.66; Si2 -1.00 0.81 1.71; H3 -2.42 -0.29 1.60; H4 0.85 1.95 1.27; F5 -1.57 1.96 2.66; Si(s) -0.71 1.55 -0.78; Co(s) -2.11 -0.08 0.09; Co(s) 0.88 2.98 0.05"}}, "doubts": ["Some of these results are doubtful; see the notes after them."], "notes_on_the_results": {"doubts": ["On PET-MAD the molecule broke as it landed in 23 of 112 tries, so it probably also has a faster way to split than this one."]}, "run_times": ["a search for a fragment's poses with the learned potential PET-MAD (101 atoms): 843 s on 16 vCPUs (AMD EPYC).", "a search for a step's saddles with the learned potential PET-MAD (101 atoms): 1,445 s on 16 vCPUs (AMD EPYC).", "rev-vdW-DF2 search for a saddle and its ends in our DFT code, with the learned potential PET-MAD choosing the steps, 2 runs (101 atoms): 314 to 674 s each on 16 vCPUs (AMD EPYC).", "rev-vdW-DF2 relaxation of a slab in our DFT code (96 atoms): 26 s on 16 vCPUs (AMD EPYC).", "rev-vdW-DF2 single point on a slab in our DFT code, with a search for lower electronic states, 3 runs (96 to 101 atoms): 18 to 396 s each on 16 vCPUs (AMD EPYC).", "r²SCAN+rVV10 single point on a slab in our DFT code, with a search for lower electronic states, 2 runs (96 to 101 atoms): 173 to 185 s each on 16 vCPUs (AMD EPYC).", "optB88-vdW single point on a slab in our DFT code, with a search for lower electronic states, 2 runs (96 to 101 atoms): 42 to 115 s each on 16 vCPUs (AMD EPYC, Intel Xeon).", "RPBE single point on a slab in our DFT code, with a search for lower electronic states, 2 runs (96 to 101 atoms): 36 to 193 s each on 16 vCPUs (AMD EPYC, Intel Xeon).", "searches for saddles and their ends with a learned potential, and not DFT (101 atoms): 18 s on one shared H100.", "rev-vdW-DF2 force constants of an adsorbate by finite differences in our DFT code (101 atoms): 619 s on 16 vCPUs (Intel Xeon)."]}